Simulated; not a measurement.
{"material": "amorphous Sb₂₈Ge₁₀Se₄₂S₂₀", "nominal_atomic_percent": {"Ge": 10.0, "S": 20.0, "Sb": 28.0, "Se": 42.0}, "how_its_cells_were_made": "A learned potential (a NEP) cooled 6 melts of about 100 atoms (starting temperature 1200 K) at 0.7 K/ps, under 0.3 GPa, and another, PET-MAD, annealed them. VASP, in r²SCAN+rVV10 without spin, then relaxed each glass's atoms and volume at 0 K. The melts were cooled under a load, which was chosen to bring six trial glasses near their measured densities. So fast a quench leaves more disorder than a real glass has, and the composition may really crystallise or unmix.", "cell": "Number 2 of 6. One cell's values scatter about the glass's.", "atoms_in_the_cell": {"Ge": 10, "S": 20, "Sb": 28, "Se": 42}, "structure": {"method": "A learned potential's quench, last relaxed in r²SCAN+rVV10 by our DFT code.", "cubic_cell_side_angstrom": 14.349, "positions_angstrom": {"Ge": [[2.01, 4.57, 2.77], [8.57, 2.6, 6.87], [2.28, 9.86, 4.76], [2.53, 10.25, 13.38], [1.78, 1.51, 8.28], [7.61, 5.6, 0.91], [2.55, 12.47, 1.97], [7.54, 10.35, 4.07], [4.52, 11.65, 11.38], [6.18, 8.42, 9.79]], "S": [[11.8, 4.18, 10.22], [1.11, 14.02, 9.34], [6.8, 0.71, 0.07], [3.56, 2.47, 13.19], [6.32, 2.74, 6.72], [6.62, 10.89, 2.14], [3.74, 8.66, 5.92], [9.37, 1.68, 5.02], [11.98, 12.78, 0.13], [3.44, 2.43, 9.41], [6.66, 11.31, 5.85], [3.91, 13.86, 0.9], [9.19, 13.39, 12.02], [10.0, 1.79, 13.81], [9.23, 13.44, 2.12], [1.42, 13.59, 3.48], [9.83, 5.6, 0.8], [12.52, 3.3, 5.61], [0.84, 7.08, 7.99], [2.29, 2.4, 2.48]], "Sb": [[0.12, 6.52, 4.78], [13.67, 3.23, 11.6], [11.09, 10.36, 9.02], [10.6, 3.64, 4.1], [8.21, 12.55, 9.89], [4.37, 2.86, 1.15], [11.77, 6.69, 9.88], [2.64, 0.22, 13.21], [13.62, 11.69, 4.58], [10.33, 4.71, 12.73], [5.46, 5.42, 11.6], [6.93, 13.79, 5.73], [13.66, 13.55, 12.88], [1.47, 7.71, 11.07], [3.3, 13.6, 5.31], [11.65, 10.53, 13.48], [8.08, 1.2, 12.37], [10.1, 8.42, 2.01], [2.15, 4.84, 8.58], [2.65, 8.78, 8.13], [6.06, 1.63, 8.96], [8.74, 1.44, 1.55], [5.44, 6.97, 3.05], [13.51, 1.55, 4.17], [7.07, 5.71, 7.58], [10.46, 8.75, 5.67], [12.95, 14.01, 9.02], [7.81, 12.32, 0.48]], "Se": [[5.25, 13.74, 7.73], [0.1, 3.21, 8.33], [9.11, 10.29, 10.77], [6.75, 4.15, 13.58], [1.24, 11.31, 6.35], [12.16, 0.84, 11.34], [6.64, 7.72, 0.86], [12.72, 4.43, 13.68], [3.82, 10.9, 3.26], [6.91, 4.78, 3.05], [2.16, 11.22, 11.24], [13.31, 7.78, 11.62], [5.49, 10.66, 9.38], [1.92, 8.0, 13.63], [6.34, 7.83, 12.04], [12.43, 9.02, 1.14], [4.86, 10.67, 13.53], [8.9, 1.3, 8.77], [12.49, 13.83, 5.51], [0.3, 1.06, 14.33], [9.22, 10.1, 14.25], [1.03, 11.36, 0.54], [11.65, 2.01, 2.33], [10.12, 12.53, 8.03], [1.81, 5.15, 11.18], [2.54, 5.34, 4.93], [12.63, 9.96, 6.39], [9.49, 4.8, 7.05], [11.45, 7.05, 4.05], [5.14, 13.87, 11.4], [10.08, 7.17, 11.75], [7.27, 4.5, 9.95], [9.95, 10.63, 3.86], [5.3, 0.18, 3.87], [0.83, 8.65, 3.39], [13.13, 11.64, 10.06], [4.47, 6.98, 8.87], [8.07, 7.98, 8.45], [14.14, 5.32, 2.48], [3.53, 5.38, 1.11], [2.11, 1.5, 5.94], [7.42, 8.04, 4.57]]}}, "density": {"method": "The volume that VASP's r²SCAN+rVV10 gave after the learned potential's quench.", "known_error": "It was about 4% under the measured density in 32 chalcogenide glasses and films.", "g_per_cm3": 4.55}, "thermal_conductivity": {"method": "Calculated by the harmonic theory of Allen and Feldman, in r²SCAN+rVV10 without spin, by our plane-wave PAW DFT code. That relaxed the cell's atoms again at its volume, to 0.003 eV/Å, and found its force constants by perturbation theory, at 300 eV and Γ. They were interpolated to 4×4×4 wavevectors, with the long-ranged forces of the Born charges. A mode's diffusivity sums its couplings to the others by the heat flux, and we gave that sum's delta function a Gaussian's standard deviation of 0.4 meV, which is four spacings of the lower half of the modes. The modes have Bose–Einstein statistics, and the structure is frozen at every temperature. Anharmonicity, the long free paths of sound waves, any electrons' heat and a film's interfaces are left out.", "known_error": "It usually reads low, and it failed its check on changes. For about 35 chalcogenide glasses and films at room temperature, it gave a median of about 0.75 of the measured value, and 0.6 to 1.15 for eight in ten. Most bulk selenides read about 0.7, as did Ge₂Sb₂Te₅, the best-measured film, while one laboratory's films and two Te-rich glasses mostly read high. It followed the changes among bulk Ge–Ga–Se glasses, but among like tellurides it did worse than assuming none. Other temperatures are unchecked, and many such glasses soften or crystallise below 600 K.", "at_300_k_w_per_m_k": 0.168, "along_x_y_and_z_at_300_k_w_per_m_k": [0.171, 0.183, 0.15], "by_temperature_w_per_m_k": {"100 K": 0.149, "150 K": 0.16, "200 K": 0.164, "250 K": 0.167, "300 K": 0.168, "400 K": 0.17, "500 K": 0.171, "600 K": 0.171}}, "dielectric_response": {"method": "Perturbation theory in r²SCAN+rVV10 by our DFT code, on one shifted k-point, with the ions' part from the harmonic modes at Γ. One soft mode can dominate that part in a cell.", "known_error": "These weren't checked against measurements, and defect levels in a quenched cell's gap can inflate them. In 99 chalcogenide cells the electronic constant was a median 6% above that of a method in VASP, and the static one 9%.", "electronic_dielectric_constant": 8.2, "static_dielectric_constant": 19.0, "mean_born_charges_e": {"Ge": 2.72, "S": -2.0, "Sb": 3.09, "Se": -1.75}}, "run_times": ["r²SCAN+rVV10 relaxation, perturbation theory with a field and Allen–Feldman sums in our DFT code (100 atoms): 940 s on 16 vCPUs (AMD EPYC)."]}